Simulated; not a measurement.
{"material": "amorphous Fe₅₉B₃₂Co₉", "nominal_atomic_percent": {"B": 32.0, "Co": 9.0, "Fe": 59.0}, "how_its_cells_were_made": "The learned potential PET-OMat-S 1.0 cooled 4 melts of about 100 atoms (starting temperature 2600 to 2700 K) at 71 to 74 K/ps, with its pressure corrected to DFT's, to 45% of their starting temperature, and then to 300 K in a few ps. VASP, in r²SCAN at one k-point, with collinear spin from a ferromagnetic start, then relaxed each glass's atoms and volume at 0 K. So fast a quench leaves more disorder than a real glass has, and the composition may really crystallise or unmix.", "cell": "Number 3 of 4. One cell's values scatter about the glass's.", "atoms_in_the_cell": {"B": 31, "Co": 9, "Fe": 58}, "structure": {"method": "A learned potential's quench, relaxed in r²SCAN by VASP.", "cubic_cell_side_angstrom": 9.819, "positions_angstrom": {"B": [[4.72, 8.47, 7.07], [3.28, 5.59, 2.54], [9.33, 1.18, 8.43], [8.98, 3.41, 5.2], [4.31, 0.86, 0.32], [2.27, 7.7, 4.59], [6.08, 3.46, 9.28], [8.95, 8.7, 2.21], [2.83, 5.63, 6.83], [6.65, 1.32, 6.65], [8.82, 7.24, 3.22], [5.57, 4.19, 5.82], [2.03, 2.09, 6.43], [6.13, 4.23, 2.23], [7.88, 8.08, 5.95], [9.74, 2.51, 1.24], [0.38, 9.19, 1.1], [5.33, 8.08, 2.97], [1.28, 6.27, 7.54], [6.6, 8.64, 9.66], [3.13, 2.8, 2.34], [8.68, 1.52, 0.24], [5.44, 5.67, 4.85], [4.51, 0.4, 4.54], [5.39, 1.92, 9.28], [3.19, 7.75, 0.39], [2.92, 1.73, 0.94], [4.05, 6.25, 0.92], [8.43, 5.11, 0.34], [6.29, 6.03, 8.13], [8.92, 6.98, 5.13]], "Co": [[9.69, 2.36, 6.85], [3.34, 9.16, 8.67], [6.78, 8.01, 7.61], [2.8, 6.33, 8.79], [7.54, 4.51, 8.45], [7.88, 1.59, 4.79], [8.45, 9.09, 4.2], [4.43, 8.12, 4.83], [1.17, 3.61, 5.18]], "Fe": [[8.42, 0.15, 6.83], [9.37, 4.9, 6.83], [1.22, 0.24, 7.4], [0.11, 4.55, 1.58], [6.86, 7.19, 4.23], [7.75, 5.59, 2.22], [9.58, 3.29, 9.1], [4.99, 7.33, 9.03], [4.47, 3.92, 3.56], [4.33, 4.63, 8.57], [1.11, 6.14, 5.59], [2.5, 9.71, 4.64], [9.11, 3.02, 3.2], [6.99, 4.24, 4.23], [5.32, 2.73, 7.41], [6.01, 5.35, 0.46], [4.77, 6.33, 6.72], [1.43, 1.63, 2.53], [2.68, 7.87, 6.69], [3.56, 3.73, 6.18], [6.56, 0.79, 0.85], [2.06, 3.62, 0.41], [0.95, 8.88, 3.11], [3.03, 2.13, 4.44], [9.15, 5.26, 4.11], [6.25, 9.81, 3.36], [2.44, 9.46, 1.25], [3.28, 7.72, 2.69], [1.11, 8.13, 9.17], [1.72, 4.0, 7.71], [1.2, 6.47, 3.27], [7.79, 6.88, 9.37], [0.4, 1.17, 4.82], [7.1, 8.02, 1.81], [1.93, 6.24, 1.12], [7.2, 5.9, 6.25], [1.04, 1.11, 9.79], [3.15, 2.01, 8.52], [0.5, 8.54, 5.58], [3.31, 5.86, 4.7], [3.79, 0.66, 6.53], [5.5, 2.1, 5.03], [5.61, 0.16, 8.33], [0.32, 5.61, 9.15], [4.2, 0.99, 2.55], [8.61, 9.29, 9.46], [7.4, 3.28, 6.44], [1.88, 4.2, 3.08], [7.42, 1.94, 8.47], [7.65, 3.25, 0.97], [8.73, 0.87, 2.25], [9.51, 7.05, 1.21], [5.26, 6.07, 2.78], [6.52, 2.31, 2.82], [9.28, 7.44, 7.44], [4.76, 3.06, 1.05], [4.89, 8.79, 1.1], [6.23, 9.43, 5.72]]}}, "density": {"method": "The volume that VASP's r²SCAN gave after the learned potential's quench.", "known_error": "Against 31 measured amorphous metals it was 3% high on average, and its root-mean-square error in a change was 9%.", "g_per_cm3": 7.2}}